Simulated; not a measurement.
{"formula": "C18H16N4Pt", "space_group": "C2/c", "property": "refractive index and optical absorption", "method": {"name": "r²SCAN+rVV10 by independent particles, moved to HSE06's gap, without excitons, local fields, phonons or spin–orbit coupling", "program": "dft", "known_error": "In our tests on three crystals of molecules or rare-gas atoms the refractive index was 6 to 9% too high, partly because their relaxed cells are denser than the measured ones."}, "notes": ["If p, d or f levels of Pt form a band edge, spin–orbit coupling mixes them, which can brighten a weak or forbidden transition, though not one that parity forbids, and can shrink the spread between polarisations.", "The onsets rest on HSE06's gap, which is too narrow in such crystals, and leave out excitons, which lower a real edge and so take back much of that error, or reverse it. In our two tests, that gap lay 0.3 and 0.4 eV above the measured edge of absorption.", "Coordinates of k are in the reciprocal axes of the conventional cell.", "The remaining notes are on the crystal's structure and ground state.", "In a crystal of molecules, the gap in r²SCAN+rVV10 was typically 35 to 45% narrower than by G₀W₀ in our tests."], "structure": {"cell": {"a": 14.481, "b": 11.023, "c": 9.885, "beta": 107.29}, "sites": [["N", "8f", 0.0656, 0.1725, 0.3796], ["N", "8f", 0.168, 0.3439, 0.1085], ["H", "8f", 0.0184, 0.4662, 0.9127], ["H", "8f", 0.0648, 0.2422, 0.8663], ["H", "8f", 0.0956, 0.3381, 0.6011], ["H", "8f", 0.1108, 0.4665, 0.8233], ["H", "8f", 0.1718, 0.1258, 0.0679], ["H", "8f", 0.1782, 0.3594, 0.5049], ["H", "8f", 0.2164, 0.2875, 0.6744], ["H", "8f", 0.2197, 0.0762, 0.6839], ["Pt", "4e", 0, 0.333, 0.25], ["C", "8f", 0.0352, 0.1584, 0.8135], ["C", "8f", 0.0355, 0.064, 0.3179], ["C", "8f", 0.0367, 0.4889, 0.8173], ["C", "8f", 0.0714, 0.0473, 0.8827], ["C", "8f", 0.1056, 0.3372, 0.1599], ["C", "8f", 0.1291, 0.1765, 0.5085], ["C", "8f", 0.1412, 0.042, 0.0165], ["C", "8f", 0.1574, 0.297, 0.5764], ["C", "8f", 0.1681, 0.0688, 0.5794]], "relaxed_in": "r²SCAN+rVV10", "starting_structure": "a measured one from the Crystallography Open Database"}, "values": {"refractive_index_at_long_wavelengths": 1.91, "electronic_permittivity": 3.64, "refractive_index_at_589_nm": 1.99, "refractive_index_at_589_nm_by_polarisation": {"at 25° from a": 1.75, "along b": 2.06, "at 42° from c": 2.14}, "birefringence_at_long_wavelengths": 0.303, "birefringence_at_589_nm": 0.392, "abbe_number": 14, "onset_of_direct_absorption_at_1_per_μm_eV": 3.74, "onset_above_band_gap_eV": 0.07, "onset_of_direct_absorption_at_10_per_μm_eV": 3.86, "direct_absorption_at_589_nm_per_μm": 0, "efficiency_of_an_ideal_solar_cell_0.5_μm_thick_by_direct_absorption_percent": 0.4}, "ground_state": {"method": "r²SCAN+rVV10", "program": "dft", "energy_above_hull_meV_per_atom": 189, "magnetic_order": "none"}, "notes_on_the_results": {"notes": ["Every transition is moved up by 0.67 eV, which makes the least direct gap 3.74 eV, as in HSE06. The band gap in HSE06 is 3.66 eV, and without phonons nothing is absorbed between the two.", "The transition across r²SCAN+rVV10's least direct gap, at a point near k = (0.73, 0, 0.09), is weak: its Kane energy 2|p|²/m is 0.18 eV, as a mean over polarisations. The first transition at that point whose mean Kane energy is 1 eV or more lies 0.18 eV higher.", "Some polarisation reaches 1 per μm at 3.74 eV, and at 3.88 eV all of them do, a spread of 0.14 eV. The first polarisation lies along b and the last at 15° from a, 90° apart.", "Up to 11 eV, the mean ε₂, smoothed by 0.1 eV, has 5 peaks, of which the lowest in energy and the most prominent are 5.4 at 4.5 eV, 3.8 at 5.9 eV, 3.3 at 7.0 eV and 4.0 at 7.8 eV.", "The remaining notes are on the crystal's structure and ground state.", "Its volume ends 7% smaller than in the measured structure from which it began. The calculation leaves out thermal and zero-point expansion."]}, "run_times": {"this_property": ["HSE06 single point with band energies (78 atoms, 12 k-points, bands at 5 k-points): 56 s on 32 vCPUs (Intel Xeon).", "r²SCAN+rVV10 single point with independent-particle optics (78 atoms, 24 k-points, 12-point k-mesh for the optics, 321 bands, k·p interpolation between the k-points): 54 s on 16 vCPUs (Intel Xeon).", "r²SCAN+rVV10 single point with independent-particle optics (78 atoms, 24 k-points, 1 k-point for the optics, 118 empty bands): 43 s on 16 vCPUs (Intel Xeon).", "Together these used 56 vCPU-minutes."]}}